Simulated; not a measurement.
{"formula": "LuH2Br", "space_group": "R-3m", "property": "refractive index and optical absorption", "method": {"name": "r²SCAN+rVV10 by independent particles, moved to HSE06's gap, without excitons, local fields, phonons or spin–orbit coupling", "program": "dft", "known_error": "In our tests on 54 crystals with direct gaps over 1.2 eV, it missed the refractive index measured below the gap by 3% on average, while Abbe numbers were about a quarter too high, and absorption near the edge was often only half the measured."}, "notes": ["Local fields would lower the index and the absorption most for light polarised perpendicular to its layers. In our tests on four layered semiconductors, that index less the one within the layers was 0.2 to 0.6 too high, so a large birefringence may be half the real one, and a small one many times too small or of the wrong sign.", "The onsets share the error of HSE06's gap. In our tests on 150 semiconductors to which it gave 1 to 4 eV, HSE06 missed the measured gap by 0.3 eV on average, and was up to about 1 eV too narrow in ionic ones.", "The remaining notes are on the crystal's structure and ground state.", "The gap in r²SCAN+rVV10 is typically 20 to 30% too narrow, by our tests."], "structure": {"cell": {"a": 3.632, "c": 30.444}, "sites": [["Lu", "6c", 0, 0, 0.1161], ["H", "6c", 0, 0, 0.186], ["H", "6c", 0, 0, 0.4554], ["Br", "6c", 0, 0, 0.2802]], "relaxed_in": "r²SCAN+rVV10", "starting_structure": "a guess, made by putting other elements into another crystal's structure, and relaxing or resizing it with learned potentials"}, "values": {"refractive_index_at_long_wavelengths": 2.29, "electronic_permittivity": 5.26, "refractive_index_at_589_nm": 2.44, "refractive_index_at_589_nm_by_polarisation": {"across c": 2.52, "along c": 2.27}, "birefringence_at_long_wavelengths": 0.145, "birefringence_at_589_nm": 0.242, "abbe_number": null, "onset_of_direct_absorption_at_1_per_μm_eV": 2.74, "onset_above_band_gap_eV": 0.42, "onset_of_direct_absorption_at_10_per_μm_eV": 2.78, "direct_absorption_at_589_nm_per_μm": 0, "efficiency_of_an_ideal_solar_cell_0.5_μm_thick_by_direct_absorption_percent": 6.7}, "ground_state": {"method": "r²SCAN+rVV10", "program": "dft", "energy_above_hull_meV_per_atom": 0, "magnetic_order": "none"}, "notes_on_the_results": {"notes": ["Every transition is moved up by 0.57 eV, which makes the least direct gap 2.74 eV, as in HSE06. The band gap in HSE06 is 2.32 eV, and without phonons nothing is absorbed between the two.", "The transition across r²SCAN+rVV10's least direct gap, at Γ, is allowed: its Kane energy 2|p|²/m is 11.20 eV, as a mean over polarisations (17 across c and 0.00 along c). That is summed over the 2 transitions within about 0.03 eV of the lowest.", "Some polarisation reaches 1 per μm at 2.74 eV, and at 2.94 eV all of them do, a spread of 0.20 eV. By axis, it is first reached at 2.74 eV across c and 2.94 eV along c.", "Up to 10 eV, the mean ε₂, smoothed by 0.1 eV, has peaks of 2.1 at 3.0 eV, 6.1 at 5.9 eV and 7.9 at 7.7 eV.", "The mean index rises by 0.1926 from 656 to 486 nm, for an Abbe number of 7.5, which doesn't count, since the crystal absorbs at or near those wavelengths.", "Sunlight (AM1.5G) offers 8.6 mA/cm² above the band gap of 2.32 eV, of which a film 500 nm thick on a mirror, with no reflection at its front, absorbs 3.6 by direct transitions. With only the radiative loss of a perfect absorber with that gap, a film's efficiency would be 6.7%. With so indirect a gap a real film also absorbs with a phonon's help, as silicon does, and could be far more efficient."]}, "run_times": {"this_property": ["HSE06 single point with band energies (8 atoms, 100 k-points, bands at 2 k-points): 10 s on 16 vCPUs (AMD EPYC).", "r²SCAN+rVV10 single point with independent-particle optics (8 atoms, 169 k-points, 70 bands, k·p interpolation between the k-points): 18 s on 4 vCPUs (AMD EPYC).", "r²SCAN+rVV10 single point with independent-particle optics (8 atoms, 169 k-points, 1 k-point for the optics, 23 empty bands): 8 s on 4 vCPUs (AMD EPYC).", "Together these used 4.4 vCPU-minutes."]}}